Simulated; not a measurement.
{"formula": "FrCuPaSe3", "space_group": "Cmcm", "property": "magnetic ground state among collinear orders", "method": {"name": "r²SCAN+rVV10", "program": "dft", "known_error": "On compounds of Ce, Yb and the actinides in our tests, it told rightly whether a magnet has a net moment or is an antiferromagnet in 29 of 41, and gave moments to 30 of 43 that have no magnetic order."}, "notes": ["The moments are spins alone, and a site's is that within a sphere whose radius is about 0.4 of its atom's shortest bond.", "The values with spin–orbit coupling rest on a further run, with no atom moved and the spins started along c. All the others leave it out.", "Nearly all the compounds of Fr from which the hull is built are copies of like elements' compounds, so a missing competing phase is likelier than usual.", "Few compounds of Pa have been made, so a missing competing phase is likelier than usual.", "A partly filled 5f shell has several states in r²SCAN, and a calculation can end in one that is up to 0.1 eV per atom above the lowest, with another gap and another ranking of the magnetic orders.", "The moments on protactinium are the spins alone, without the orbital moment, which opposes the spin and is usually as large or larger. The real moments on protactinium, and their order, may be quite different, or they may vanish.", "The fillings of the 5f orbitals in these states weren't compared, so some of the difference between them may not be a coupling of the spins.", "r²SCAN puts the filled 5f levels of protactinium too high and the empty ones too low, so the real gap may be much wider than r²SCAN's.", "With spin–orbit coupling a gap in r²SCAN+rVV10 is usually too narrow, so it needn't be nearer the real one than the gap without."], "caution": "Some of these results are doubtful; see the notes after them.", "structure": {"cell": {"a": 4.169, "b": 16.046, "c": 10.808}, "sites": [["Fr", "4c", 0, 0.2589, 0.25], ["Cu", "4c", 0, 0.5336, 0.25], ["Pa", "4a", 0, 0, 0], ["Se", "4c", 0, 0.9458, 0.25], ["Se", "8f", 0, 0.3836, 0.5604]], "relaxed_in": "r²SCAN+rVV10", "starting_structure": "a guess, made by putting other elements into another crystal's structure, with its cell estimated from like compounds, by learned potentials and a fit to DFT's volumes"}, "values": {"magnetic_order": "antiferromagnetic", "kind_of_order_is_decided_in_this_method": true, "net_moment_μB_per_formula_unit": 0.0, "site_moments_μB": {"Pa": [0.98, -0.98]}, "with_spin_orbit": {"sizes_of_spin_moments_μB": {"Pa": 0.89}}, "without_it_on_the_same_k_points": {"sizes_of_spin_moments_μB": {"Pa": 0.98}}, "list_of_orders": [{"order": "the ground state's order (spins opposed in all of the Pa–Pa pairs at 4.07 Å, all at 5.38 Å and half at 8.39 Å)", "energy_meV_per_magnetic_atom": -68}, {"order": "spins opposed in all of the Pa–Pa pairs at 4.07 Å, half at 5.38 Å and half at 8.39 Å", "energy_meV_per_magnetic_atom": -67}, {"order": "spins opposed in all of the Pa–Pa pairs at 4.07 Å, none at 5.38 Å and half at 8.39 Å", "energy_meV_per_magnetic_atom": -66}, {"order": "parallel spins", "energy_meV_per_magnetic_atom": 0}]}, "ground_state": {"method": "r²SCAN+rVV10", "program": "dft", "energy_above_hull_meV_per_atom": 0}, "notes_on_the_results": {"notes": ["By their coarse meshes of k-points, the list's energies can be several meV off.", "Spins are opposed in all of the Pa–Pa pairs at 4.17 Å and in all at 5.40 Å. The spins form alternating (112) layers, 3.2 Å apart. The pairs that Se bridges at over 140° are Pa–Se–Pa at 5.40 Å (144°), all opposed.", "This is the lowest state found from ten collinear starts. The list's distances and energies, per Pa, are from rougher runs with fewer k-points, on the structure relaxed from parallel spins. With the two compared states relaxed and with the full k-points, this state lies 95 meV per Pa below parallel spins. The list leaves out further states, from +0.2 up. In the list, the state at 0 is a metal.", "The ground state's band edges weren't searched for again with spin–orbit coupling, so its gap with that may be too wide."]}}